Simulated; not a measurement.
{"material": "amorphous SiO₂/largely crystalline HfO₂ with an oxide layer of 75% Ac and 25% Eu", "family": "dipole layers between amorphous silica and largely crystalline hafnia", "design": {"dopant": "Eu", "codopant": "Ac", "share": 75}, "added_cations_1e14_per_cm2": {"Ac": 5.44, "Eu": 1.81}, "method": "Learned potentials made this structure. NEP89 quenched the two films, and PET-MAD relaxed them, and then, with every mass set to 25 u, melted the middle of the stack at 5000 K, held it at 3200 K for 4.5 ps, cooled it to 1400 K in 9 ps and then to 100 K, and relaxed it. r²SCAN in VASP at 420 eV (PAW, Γ point, dipole correction) then relaxed it for up to 12 steps, towards 0.12 eV/Å. Atoms tagged 0 stayed where the potentials put them, and those tagged 2 moved as one body. A threshold shift is the vacuum step of a blank, which is the same stack with a layer of HfO₂, less this stack's. The learned potential is poor for open 4f shells, so it melted Y in place of Eu, and only the DFT relaxation tells the two apart. There Eu is trivalent, with its 4f electrons held in the core, so their levels are left out of the gap. Our DFT code has no PAW file of Eu, Gd or Yb with 4f in the core, so VASP calculated these cells. The undoped ones are our DFT code's.", "check_against_measurements": "This method missed its check: for six elements, differences between mean shifts were 0.32 V off, where 0.25 was allowed and predicting no change gives 0.44. That supports a large change's direction, and not its size. The other quantities are unchecked. No measured shift was compared for Ac. No measured shift was compared for Eu.", "limits": "There is no silicon channel, gate metal or fixed charge, and the layer was put at the interface by hand. The potentials have no explicit long-range electrostatics. PET-MAD's energies favour large dipoles more than r²SCAN's do, so it probably exaggerates differences between layers. The slab's free faces can set its gap. The melt's height is fixed by an assumed volume for each oxide, which the added thickness mostly repeats.", "note": "This is one small glass. Its step scatters from glass to glass by 0.6 to 1.2 V, depending on the layer, so only the mean of many is a prediction. A state's shares are of its weight inside VASP's PAW spheres, and another division would give other shares.", "zero_of_the_shifts": "The blank only adds HfO₂ to HfO₂, which should shift nothing, yet its vacuum step lies 0.26 ± 0.05 V from that of the stack with no layer, for an unknown cause. So the zero of these shifts is unsure by about that much, and those from the blank were mostly more negative than the measured ones.", "threshold_shift_of_all_cells_V": {"mean": -0.591, "standard_error": 0.068, "cells": 127, "mean_from_the_stack_with_no_layer": -0.326}, "r2SCAN": {"vacuum_step_hafnia_less_silica_eV": -0.843, "slab_gap_eV": 3.964, "highest_filled_state_shares": {"O": 0.95, "Si": 0.0, "Hf": 0.05, "Ac": 0.0, "Eu": 0.0}, "lowest_empty_state_shares": {"O": 0.27, "Si": 0.03, "Hf": 0.55, "Ac": 0.07, "Eu": 0.09}, "threshold_shift_V": 0.095, "largest_force_left_eV_per_angstrom": 0.199, "dopants": {"Ac": {"effective_coordination_number": 6.07, "oxygen_bond_angstrom": 2.558, "share_of_its_oxygens_on_Si": 0.36, "share_of_its_oxygens_on_Hf": 0.73}, "Eu": {"effective_coordination_number": 5.34, "oxygen_bond_angstrom": 2.281, "share_of_its_oxygens_on_Si": 0.17, "share_of_its_oxygens_on_Hf": 0.83}}, "Si_O_Si_bridges": 41, "oxygens_on_one_Si": 13, "O_O_bonds": 0}, "structure_from_the_learned_potentials": {"cell_angstrom": [10.5, 10.5, 29.0], "elements": "O Si Si O Si Si O O O O O O O O Si Si O Si O O Si O Si O O O O O O O O O Si Si Si Si O Si O O O O O O O O O Si Si Si O O Si O Si Si Si O O Si O Si O O O O O O O O Si O O O O Hf O Hf Hf O O Hf O O Hf O O O O O O O O O Hf O O O O Hf Hf O Hf Hf Hf O O Hf O Hf O O Hf Hf Hf O Hf O Hf Hf O Hf O O O O O O O O O O O O Hf O O Hf O O Hf Hf O O O O Ac Eu Ac O O O O O Ac O O Ac Ac O O Eu Ac O", "tags": "00111101010010011110101010000111100000111001111110000100010111100000100121211221211121122222111212121221122221222221121211111112212111122221121211111111111111111111", "positions_angstrom": [[3.792, 8.636, 7.414], [7.759, 6.128, 5.681], [9.871, 1.068, 9.11], [7.16, 9.573, 11.888], [0.068, 8.704, 8.714], [2.141, 9.471, 11.011], [2.529, 9.743, 5.485], [2.307, 4.428, 11.497], [0.84, 8.974, 7.288], [9.697, 7.348, 8.773], [9.82, 1.981, 7.817], [0.315, 0.647, 5.797], [1.028, 8.778, 10.009], [5.934, 2.507, 5.391], [5.158, 8.145, 8.156], [4.586, 0.734, 14.254], [9.034, 3.685, 14.148], [3.174, 1.143, 8.873], [4.674, 2.392, 14.07], [5.305, 6.587, 7.773], [2.193, 4.755, 13.11], [7.894, 6.068, 7.292], [3.44, 3.776, 10.547], [7.062, 10.428, 5.345], [6.734, 3.013, 9.466], [6.581, 5.103, 5.233], [7.075, 1.338, 7.543], [5.059, 8.904, 5.108], [7.426, 7.683, 5.272], [5.135, 8.318, 9.722], [2.987, 8.298, 11.753], [6.012, 0.669, 10.161], [7.516, 4.245, 10.232], [0.003, 4.905, 5.82], [1.467, 10.311, 6.57], [2.9, 5.617, 5.614], [6.392, 8.9, 7.413], [5.436, 4.038, 5.698], [3.456, 5.626, 13.681], [6.635, 1.743, 12.464], [10.16, 1.599, 10.52], [0.161, 3.307, 5.667], [8.515, 2.015, 5.494], [4.011, 4.976, 9.598], [4.625, 3.283, 11.561], [1.418, 10.192, 12.298], [2.868, 2.571, 9.639], [8.05, 4.418, 13.036], [6.108, 1.626, 8.832], [7.073, 1.446, 5.924], [10.377, 5.223, 7.419], [4.625, 1.343, 8.122], [3.629, 8.592, 5.778], [8.782, 4.808, 9.391], [6.535, 8.962, 5.774], [9.963, 1.967, 6.197], [4.356, 5.309, 8.038], [8.302, 3.708, 11.598], [9.2, 5.596, 5.099], [5.592, 2.943, 12.805], [2.964, 0.023, 10.036], [6.195, 0.313, 11.746], [9.565, 10.033, 8.835], [1.372, 5.433, 5.146], [4.016, 4.548, 5.027], [2.956, 5.472, 7.24], [5.168, 4.098, 7.314], [2.117, 0.875, 7.644], [7.929, 8.771, 15.574], [3.246, 7.139, 5.206], [9.157, 5.873, 8.272], [2.006, 3.382, 13.944], [4.222, 7.476, 23.973], [3.048, 9.722, 17.709], [0.725, 10.29, 23.928], [4.748, 9.645, 16.711], [3.693, 1.001, 19.862], [0.724, 3.67, 22.438], [4.225, 8.922, 22.451], [2.806, 2.337, 17.16], [5.976, 5.085, 21.956], [0.693, 5.508, 18.255], [7.837, 8.979, 20.211], [4.281, 8.669, 20.173], [4.223, 3.669, 22.44], [6.443, 4.197, 13.363], [5.85, 8.043, 17.37], [5.976, 10.335, 21.966], [0.723, 5.035, 23.913], [7.722, 10.289, 23.927], [7.726, 5.036, 23.913], [2.474, 5.084, 21.957], [7.974, 3.076, 17.61], [0.138, 1.576, 15.844], [9.798, 8.262, 16.551], [7.721, 2.232, 23.969], [8.714, 1.275, 19.577], [7.721, 7.476, 23.972], [0.906, 9.362, 15.997], [5.973, 6.331, 23.543], [1.613, 0.676, 16.734], [4.222, 2.23, 23.971], [0.724, 8.923, 22.453], [9.542, 10.008, 19.708], [7.301, 5.003, 17.613], [2.474, 2.555, 22.156], [9.474, 7.809, 22.161], [7.724, 8.922, 22.452], [9.472, 10.335, 21.971], [4.655, 5.195, 19.476], [5.973, 7.808, 22.16], [2.473, 10.336, 21.969], [9.473, 6.33, 23.543], [9.472, 1.088, 23.552], [2.473, 6.331, 23.543], [9.223, 5.093, 18.514], [9.945, 5.541, 14.769], [0.724, 2.232, 23.968], [9.152, 3.218, 19.405], [5.973, 1.084, 23.55], [5.912, 10.252, 18.337], [6.395, 7.274, 15.497], [10.208, 7.571, 14.63], [3.23, 0.232, 15.028], [4.253, 3.524, 20.368], [4.446, 8.167, 15.333], [8.434, 6.233, 16.226], [9.473, 2.556, 22.157], [4.228, 10.288, 23.925], [6.483, 7.55, 13.583], [4.225, 5.035, 23.913], [5.451, 4.016, 18.163], [2.854, 5.193, 18.505], [0.604, 3.775, 19.792], [2.605, 9.896, 19.723], [9.474, 5.084, 21.956], [5.972, 2.556, 22.157], [7.722, 3.671, 22.438], [2.474, 7.81, 22.161], [5.943, 5.408, 16.076], [6.115, 8.413, 19.342], [2.474, 1.086, 23.551], [6.34, 6.32, 19.131], [0.724, 7.476, 23.972], [8.538, 5.943, 13.232], [7.542, 3.649, 20.335], [2.214, 8.254, 14.119], [2.443, 2.664, 19.328], [8.327, 0.94, 15.998], [5.735, 0.414, 15.381], [4.831, 0.063, 12.763], [9.23, 9.802, 17.729], [0.266, 7.367, 18.06], [0.815, 5.121, 16.327], [5.18, 7.037, 11.628], [6.553, 5.419, 10.666], [0.905, 5.697, 13.369], [6.018, 1.709, 19.746], [0.167, 1.679, 13.026], [0.776, 9.146, 20.314], [1.145, 0.766, 18.762], [8.432, 8.616, 13.384], [3.624, 4.211, 15.919], [9.089, 0.192, 13.864]]}, "structure_after_r2SCAN": {"cell_angstrom": [10.5, 10.5, 29.0], "elements": "O Si Si O Si Si O O O O O O O O Si Si O Si O O Si O Si O O O O O O O O O Si Si Si Si O Si O O O O O O O O O Si Si Si O O Si O Si Si Si O O Si O Si O O O O O O O O Si O O O O Hf O Hf Hf O O Hf O O Hf O O O O O O O O O Hf O O O O Hf Hf O Hf Hf Hf O O Hf O Hf O O Hf Hf Hf O Hf O Hf Hf O Hf O O O O O O O O O O O O Hf O O Hf O O Hf Hf O O O O Ac Eu Ac O O O O O Ac O O Ac Ac O O Eu Ac O", "tags": "00111101010010011110101010000111100000111001111110000100010111100000100121211221211121122222111212121221122221222221121211111112212111122221121211111111111111111111", "positions_angstrom": [[3.792, 8.636, 7.414], [7.759, 6.128, 5.681], [9.748, 1.042, 9.086], [7.077, 9.554, 11.779], [0.024, 8.715, 8.684], [2.11, 9.483, 10.966], [2.529, 9.743, 5.485], [2.2, 4.396, 11.388], [0.84, 8.974, 7.288], [9.68, 7.347, 8.768], [9.82, 1.981, 7.817], [0.315, 0.647, 5.797], [0.969, 8.84, 9.968], [5.934, 2.507, 5.391], [5.158, 8.145, 8.156], [4.499, 0.737, 14.116], [8.957, 3.675, 14.113], [3.171, 1.142, 8.856], [4.593, 2.393, 13.955], [5.305, 6.587, 7.773], [2.11, 4.776, 12.987], [7.894, 6.068, 7.292], [3.371, 3.775, 10.481], [7.062, 10.428, 5.345], [6.746, 3.01, 9.422], [6.581, 5.103, 5.233], [7.075, 1.338, 7.543], [5.059, 8.904, 5.108], [7.426, 7.683, 5.272], [5.125, 8.344, 9.707], [2.922, 8.259, 11.637], [5.986, 0.663, 10.097], [7.524, 4.236, 10.193], [0.003, 4.905, 5.82], [1.467, 10.311, 6.57], [2.9, 5.617, 5.614], [6.392, 8.9, 7.413], [5.436, 4.038, 5.698], [3.389, 5.66, 13.498], [6.573, 1.731, 12.373], [10.012, 1.54, 10.506], [0.161, 3.307, 5.667], [8.515, 2.015, 5.494], [3.979, 4.992, 9.582], [4.561, 3.268, 11.47], [1.385, 10.176, 12.255], [2.827, 2.582, 9.555], [8.001, 4.402, 12.976], [6.098, 1.636, 8.814], [7.073, 1.446, 5.924], [10.377, 5.223, 7.419], [4.625, 1.343, 8.122], [3.629, 8.592, 5.778], [8.808, 4.789, 9.374], [6.535, 8.962, 5.774], [9.963, 1.967, 6.197], [4.356, 5.309, 8.038], [8.284, 3.675, 11.554], [9.2, 5.596, 5.099], [5.537, 2.931, 12.706], [2.962, 0.033, 10.018], [6.128, 0.294, 11.669], [9.486, 10.013, 8.741], [1.372, 5.433, 5.146], [4.016, 4.548, 5.027], [2.956, 5.472, 7.24], [5.168, 4.098, 7.314], [2.117, 0.875, 7.644], [7.885, 8.758, 15.401], [3.246, 7.139, 5.206], [9.157, 5.873, 8.272], [1.964, 3.424, 13.855], [4.103, 7.522, 23.648], [2.952, 9.68, 17.457], [0.606, 10.336, 23.603], [4.662, 9.614, 16.491], [3.624, 0.973, 19.592], [0.605, 3.716, 22.113], [4.106, 8.968, 22.126], [2.804, 2.317, 16.912], [5.857, 5.131, 21.631], [0.661, 5.557, 18.11], [7.734, 9.027, 19.946], [4.146, 8.647, 19.9], [4.104, 3.715, 22.115], [6.383, 4.188, 13.26], [5.725, 8.013, 17.184], [5.857, 10.381, 21.641], [0.604, 5.082, 23.588], [7.603, 10.335, 23.602], [7.607, 5.082, 23.588], [2.355, 5.13, 21.632], [7.898, 3.12, 17.396], [0.114, 1.594, 15.623], [9.736, 8.263, 16.377], [7.602, 2.278, 23.644], [8.641, 1.319, 19.268], [7.602, 7.522, 23.646], [0.789, 9.4, 15.82], [5.854, 6.378, 23.218], [1.59, 0.687, 16.468], [4.103, 2.276, 23.646], [0.605, 8.969, 22.128], [9.437, 10.048, 19.44], [7.255, 5.044, 17.435], [2.356, 2.601, 21.831], [9.355, 7.855, 21.836], [7.605, 8.969, 22.127], [9.354, 10.382, 21.646], [4.618, 5.256, 19.263], [5.854, 7.855, 21.835], [2.354, 10.382, 21.644], [9.354, 6.376, 23.218], [9.353, 1.134, 23.227], [2.354, 6.377, 23.218], [9.206, 5.101, 18.298], [9.906, 5.52, 14.674], [0.605, 2.278, 23.643], [9.085, 3.258, 19.182], [5.854, 1.13, 23.225], [5.831, 10.239, 18.089], [6.382, 7.295, 15.338], [10.191, 7.526, 14.514], [3.151, 0.223, 14.887], [4.186, 3.56, 20.091], [4.412, 8.159, 15.115], [8.405, 6.277, 16.093], [9.354, 2.603, 21.832], [4.109, 10.334, 23.6], [6.482, 7.508, 13.438], [4.106, 5.081, 23.588], [5.388, 4.082, 17.942], [2.812, 5.245, 18.31], [0.509, 3.8, 19.678], [2.495, 9.905, 19.422], [9.356, 5.13, 21.63], [5.853, 2.602, 21.832], [7.603, 3.717, 22.114], [2.355, 7.856, 21.836], [5.973, 5.416, 15.869], [6.006, 8.448, 19.117], [2.355, 1.132, 23.226], [6.302, 6.362, 18.93], [0.605, 7.522, 23.647], [8.515, 5.916, 13.135], [7.446, 3.715, 20.042], [2.12, 8.228, 13.978], [2.362, 2.689, 19.075], [8.247, 0.948, 15.836], [5.667, 0.396, 15.211], [4.736, 0.081, 12.626], [9.114, 9.78, 17.521], [0.24, 7.392, 17.873], [0.782, 5.134, 16.205], [5.094, 6.977, 11.584], [6.555, 5.416, 10.575], [0.81, 5.698, 13.228], [5.936, 1.772, 19.406], [0.112, 1.724, 12.967], [0.663, 9.176, 20.036], [1.074, 0.766, 18.488], [8.449, 8.591, 13.18], [3.588, 4.271, 15.76], [9.011, 0.2, 13.723]]}, "run_times": ["melt and quench of 2 cells with the learned potential PET-MAD, 64 runs (164 atoms): 3,180 to 7,196 s each on 4 vCPUs (AMD EPYC).", "r²SCAN relaxation in VASP, 128 runs (164 atoms): 1,221 to 12,076 s each on 16 vCPUs (AMD EPYC, Intel Xeon).", "HSE06 single point in VASP, 4 runs (164 atoms): 1,514 to 2,201 s each on 16 vCPUs (AMD EPYC)."]}